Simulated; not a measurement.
{"formula": "NaTl3Mn2Cl8", "space_group": "P-3m1", "property": "band gap", "method": {"name": "HSE06, without phonons or spin–orbit coupling, but for the values that name the coupling", "program": "dft", "known_error": "In our tests on 44 magnetic insulators of 3d metals, HSE06 missed the measured gap, mostly an edge of absorption, by 0.7 eV on average, and was usually too wide."}, "notes": ["Whether the gap is direct is judged in the zone of the magnetic cell, which is twice as large as the crystal's primitive cell and folds its bands.", "Excitations within a partly filled d shell can absorb light far below this gap.", "That is with the moments along c, and is only an estimate, since a magnet's band edges may be other states in the two methods.", "The remaining notes are on the crystal's structure and ground state.", "r²SCAN+U+rVV10 can choose the wrong magnetic order, or give one to a crystal that really has none."], "caution": "The crystal's structure or ground state is in some doubt; see the notes after the results.", "structure": {"cell": {"a": 7.134, "c": 9.014}, "sites": [["Na", "1a", 0, 0, 0], ["Tl", "1b", 0, 0, 0.5], ["Tl", "2d", "1/3", "2/3", 0.1059], ["Mn", "2d", "1/3", "2/3", 0.6878], ["Cl", "2d", "1/3", "2/3", 0.432], ["Cl", "6i", 0.1628, 0.8372, 0.8048]], "relaxed_in": "r²SCAN+U+rVV10 (U = 1.7 eV on Mn)", "starting_structure": "a calculated one from the Alexandria database"}, "values": {"band_gap_eV": 4.78, "gap_type": "direct", "least_direct_gap_eV": 4.78, "band_gap_with_spin_orbit_eV": 4.34, "sizes_of_the_largest_moments_within_atomic_spheres_μB": {"Mn": 4.28}}, "ground_state": {"method": "r²SCAN+U+rVV10", "program": "dft", "energy_above_hull_meV_per_atom": 84, "band_gap_eV": 4.07, "band_gap_with_spin_orbit_eV": 3.64, "magnetic_order": "antiferromagnetic"}, "notes_on_the_results": {"notes": ["The gap with spin–orbit coupling is HSE06's, less the 0.44 eV that the coupling takes from the gap in r²SCAN+U+rVV10 on this structure.", "The remaining notes are on the crystal's structure and ground state.", "The ground state's band edges weren't searched for again with spin–orbit coupling, so its gap with that may be too wide."]}, "run_times": {"this_property": ["HSE06 single point with band energies (28 atoms, 8 k-points, bands at 9 k-points, spin-polarised): 2.3 min on 32 vCPUs (Intel Xeon)."]}}